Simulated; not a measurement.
{"formula": "BaNp6F25", "space_group": "R-3m", "property": "Mössbauer parameters", "of": {"nucleus": "237Np"}, "method": {"name": "r²SCAN", "program": "dft", "known_error": "In our tests its isomer shifts missed 6 measured ones by 6 mm/s on average, of a range of 92."}, "notes": ["The parameters are for atoms at rest. They are calculated with harder PAW data than usual. Velocities are for the γ ray of 59.54 keV. They are calculated without the U, on the structure and in the magnetic order that r²SCAN+U gave. The coupling is eQVzz, for the ground level's tabulated quadrupole moment Q of +3886 mb (Stone, IAEA, INDC(NDS)-0833, 2021).", "The isomer shift is against NpAl₂, from the density at the nucleus by a straight line that is fitted to the measured shifts of 6 sites. So few sites, of which only one is in a metal, make the known error itself unsure. The one of Np(VI) was missed by 16 mm/s when it was left out of the fit. We haven't compared this nucleus's calculated couplings with measured ones.", "Spin–orbit coupling is left out, which can move the gradients at and beside Np. In our tests it moved some heavy elements' by next to nothing, and Bi's in Bi₂Se₃ by over half.", "The gradients are those of the magnetic state, whose order, uneven filling of the orbitals or slight distortion can give a site a gradient or an asymmetry that the structure's symmetry forbids.", "The remaining notes are on the crystal's structure and ground state.", "The ground state's moments on neptunium are the spins alone, without the orbital moments that spin–orbit coupling brings. The real moments on neptunium, and their order, may be quite different, or they may vanish.", "r²SCAN+U can choose the wrong magnetic order, or give one to a crystal that really has none."], "caution": "The crystal's structure or ground state is in some doubt; see the notes after the results.", "values": {"sites": {"Np": {"isomer_shift_mm_per_s": 2, "quadrupole_coupling_mm_per_s": null}}}, "structure": {"cell": {"a": 8.101, "c": 24.63}, "sites": [["Ba", "3a", 0, 0, 0], ["Np", "18h", 0.166, 0.834, 0.2417], ["F", "6c", 0, 0, 0.2109], ["F", "6c", 0, 0, 0.449], ["F", "9e", 0.5, 0, 0], ["F", "18g", 0.324, 0, 0.5], ["F", "18h", 0.1481, 0.8519, 0.73], ["F", "18h", 0.1513, 0.8487, 0.6031]], "relaxed_in": "r²SCAN+U (U = 1 eV on Np)", "starting_structure": "a guess, made by putting other elements into another crystal's structure, and relaxing or resizing it with learned potentials"}, "ground_state": {"method": "r²SCAN+U", "program": "dft", "energy_above_hull_meV_per_atom": 0, "magnetic_order": "ferromagnetic", "kind_of_order_is_decided_in_this_method": false}, "notes_on_the_results": {"notes": ["At Np the calculation gives a quadrupole coupling eQVzz of +38.53 mm/s, from Vzz = +19.7 towards a neighbouring F and η = 0.30, with Vzz in 10²¹ V/m².", "No quadrupole coupling is given as a value, since the f shell may be partly filled, and this calculation can't be relied on for which of its orbitals are filled.", "No hyperfine field is given, since at Np it usually comes mostly from the 5f electrons' orbital moment, which needs spin–orbit coupling.", "The remaining notes are on the crystal's structure and ground state.", "The magnetic order is undecided, since the lowest states are too close to rank with confidence.", "The electrons with a U may settle in several states, and this is the lowest that a search found in this cell.", "The ground state's Fermi level lies about 0.1 eV above a gap of about 1.6 eV, with 1 electron between them for every 32 atoms. A functional without exact exchange, or a high symmetry, can spread out a carrier that the real crystal traps.", "The crystal comes out as a metal with its U, which suits insulators: a U favours moments, and an order of charges or orbitals that would open a gap can be missed."]}, "run_times": {"this_property": ["r²SCAN single point (32 atoms, 25 k-points, spin-polarised): 96 s on 4 vCPUs (Intel Xeon).", "r²SCAN single point (32 atoms, 200 k-points, spin-polarised): 2.9 min on 16 vCPUs (Intel Xeon).", "r²SCAN single point with electric field gradients, 2 runs (32 atoms, spin-polarised, 800 eV cutoff): 3.3 min (100 k-points) and 6.0 min (245 k-points) on 16 vCPUs (Intel Xeon).", "Together these used 3.3 vCPU-hours."]}}